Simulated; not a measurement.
{"formula": "Sr2Pt2Al", "space_group": "C2/c", "property": "electric field gradients and quadrupole couplings", "method": {"name": "r²SCAN", "program": "dft", "known_error": "These runs use's own PAW data, which differ from the ground state's."}, "notes": ["The gradients are for atoms at rest. Vzz is the tensor's principal value of largest size. A coupling is the size of eQVzz/h, for the isotope's tabulated quadrupole moment Q (Stone, IAEA, INDC(NDS)-0833, 2021).", "Spin–orbit coupling is left out, which can move the gradients at and beside Pt. In our tests it moved some heavy elements' by next to nothing, and Bi's in Bi₂Se₃ by over half.", "We haven't compared a gradient at Pt with measurement, so the known error doesn't cover it."], "caution": "Some of these results are doubtful; see the notes after them.", "structure": {"cell": {"a": 10.1, "b": 6.063, "c": 7.911, "beta": 101.29}, "sites": [["Sr", "8f", 0.1498, 0.1281, 0.1471], ["Pt", "8f", 0.1275, 0.3685, 0.5043], ["Al", "4e", 0, 0.598, 0.25]], "relaxed_in": "r²SCAN", "starting_structure": "a calculated one, made by putting other elements into a structure from the Materials Project or the Crystallography Open Database and relaxing it with the learned potential PET-OMat"}, "values": {"sites": {"Sr": {"Vzz_1e21_V_per_m2": 7.75, "asymmetry": 0.93, "isotope": "87Sr", "quadrupole_coupling_size_MHz": 57.2, "highest_NQR_line_MHz": 8.83}, "Pt": {"Vzz_1e21_V_per_m2": 29.9, "asymmetry": 0.96, "Vzz_axis": "at 86° to its shortest bond (to Al)"}, "Al": {"Vzz_1e21_V_per_m2": -1.92, "asymmetry": 0.46, "isotope": "27Al", "quadrupole_coupling_size_MHz": 6.81, "highest_NQR_line_MHz": 1.97}}}, "ground_state": {"method": "r²SCAN", "program": "dft", "energy_above_hull_meV_per_atom": 0, "magnetic_order": "none"}, "notes_on_the_results": {"notes": ["By Löwdin's projections in the DFT code, Pt's d orbitals hold 9.10 electrons, and dxy + dx²−y² − (dxz + dyz)/2 − dz² is −0.13, with z along the axis of Vzz. These counts move charge from anions to cations, so they compare only between sites with like neighbours, and to about 0.03 electron. A positive imbalance makes Vzz more positive, but uneven p orbitals, which aren't counted, often outweigh it.", "The gradient at Pt is what is left of large parts that cancel.", "At Sr and Al, a coarser mesh of k-points may change the gradient by up to a quarter, or by 0.04 × 10²¹ V/m² where it is small.", "Where the asymmetry is near 1, Vzz's sign and axis say little."]}, "run_times": {"this_property": ["r²SCAN single point with electric field gradients (10 atoms, 1,680 k-points): 70 s on 16 vCPUs (Intel Xeon).", "r²SCAN single point with electric field gradients on a coarser k-mesh as a check (10 atoms, 784 k-points): 2.1 min on 4 vCPUs (Intel Xeon).", "r²SCAN single point (10 atoms, 405 k-points): 18 s on 16 vCPUs (AMD EPYC).", "Together these used 32 vCPU-minutes."]}}